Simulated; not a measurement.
{"material": "K on Cd₂SeTe(001)", "family": "semiconductors under one contact", "design": {"semiconductor": "Cd2SeTe", "face": "(001)", "contact": "K"}, "name": "K on Cd₂SeTe(001)", "semiconductor": "Cd2SeTe", "semiconductor_face": "(001)", "contact": "K", "contact_structure": "bcc", "contact_space_group": "Im-3m", "spin": "none, so any magnetic order is left out", "terminating_element": null, "segregated_element": null, "method": "Periodic cells of alternating semiconductor and contact, each with two interfaces and its own orientation of the contact, which takes the strain. The learned potential PET-MAD chose each cell's endings and arrangement. Our DFT code then relaxed all but the semiconductor's middle in r²SCAN (PAW, 480 eV). A barrier joins r²SCAN's Fermi level to the bulk's HSE06 band edges through the electrostatic potential in that middle, with spin–orbit coupling in the valence edge. It and the interface energy are means of the cell's two interfaces. The interface energy is against the bulk semiconductor and the strained contact, whose strain energy is the learned potential's, at the chemical potentials given, which are in the middle of any range that is left free, and against the pure element for any added atoms. That with no reservoir has each cell at the potentials that favour it least, of those that the two crystals allow with the difference between the two mixed elements held as given. A relaxation has settled once its forces are under 0.12 eV/Å and the next step promises under 0.03 eV, or once they are under 0.35 eV/Å and two steps have gained under 0.03 eV.", "check_against_measurements": {"summary": "The calculated electron barriers were compared with 84 published values, for cleanly laid metals and a few silicides on 16 semiconductors, and their difference between two semiconductors under one contact was 0.42 eV off (root mean square), or 0.38 eV without two partly finished cases. Diamond, SiC, GaN and ZnO were then set aside, as their barriers had been 0.6 to 1.2 eV off in separate checks of changing the contact, and on the other eleven it was 0.30 eV off, against 0.58 eV for predicting none, with barriers that were 0.16 eV too low on average, and nearly 0.4 eV on ZnS, ZnTe and CdTe. The difference between two contacts on one III–V crystal was worse than predicting none, and so was that between two nitrides or other such compounds on Si or Ge. On Ge, counting a later comparison, six of the seven contacts that were calculated under 0.35 eV measure 0.49 to 0.60. The ordered alloys, InAs, GaSb, AlSb, AlP, BP, BAs, BeTe, CdSe, the polar faces of CdS, compound contacts on any of these but Si and Ge, hole barriers, interface energies and the effect of changing the face are unchecked.", "properties": {"electron barrier": {"bar": "missed, with an error in a change of 0.42 eV, against a bar of 0.40 and 1.50 for predicting no change, once two partly finished cases are counted", "least_change_taken_as_resolved": "0.45 eV"}}, "failed": {"a barrier's change between two contacts on one III–V crystal": "an error in a change of 0.22 eV, against a bar of 0.40 and 0.17 for predicting no change", "a barrier's change between two nitrides or other such compounds on Si or Ge": "an error in a change of 0.36 eV, against a bar of 0.40 and 0.26 for predicting no change"}}, "notes": ["every interface is clean and at 0 K; the search lets the outer 3 to 4 Å of each crystal mix, which for a reactive metal can take up most or all of the contact, as that may be only 11 Å thick", "the search is short and can miss the lowest arrangement, and the barriers have no image lowering or band bending", "the k-mesh is shifted to leave out the zone's centre, so states at a band's very edge aren't sampled; a negative barrier means that the Fermi level lies in the band, and its size is rough", "VASP supplied the band edges' small steps from the k-mesh to the true extrema, and the spin–orbit shift", "the two mixed elements' chemical potentials differ as the energies of formation of CdSe and CdTe do, or as nearly as the contact allows", "Cd₂SeTe is an ordered crystal, which stands for the alloy with equal parts", "a parent compound's calculated gap is 0.2 to 0.4 eV too narrow, so this crystal's is probably narrower than the real alloy's"], "caution": "Some of these results are doubtful; see the notes after them.", "electron_barrier_eV": -0.42, "hole_barrier_eV": 1.52, "hse06_band_gap_eV": 1.1, "interface_energy_J_per_m2": -1.9, "interface_energy_with_no_reservoir_J_per_m2": -1.55, "values_are": "means over the cells", "cells_without_a_result": 0, "barrier_standard_error_eV": 0.14, "barrier_standard_error_is": "from the 0.14 eV by which such a contact's cells usually scatter", "chemical_potentials_against_the_elements_eV": {"Cd": -0.55, "Se": -0.95, "Te": -0.55, "K": 0.0}, "cells": [{"contact_face": "(100)", "contact_strains_percent": [-5.8, -5.8], "area_angstrom2": 101.3, "formula": "Cd44K20Se26Te26", "electron_barrier_eV": -0.42, "hole_barrier_eV": 1.52, "interface_energy_J_per_m2": -1.9, "rough_electron_barriers_at_the_semiconductors_upper_and_lower_faces_from_the_field_in_its_middle_eV": [-0.35, -0.49], "depth_of_the_deepest_atom_whose_bonding_differs_from_the_bulks_angstrom": 4.8, "k_mesh": [4, 4, 1], "largest_force_eV_per_angstrom": 0.043, "relaxation_settled": true, "thickest_mixed_layer_angstrom": 6.5, "contact_atoms": 20, "contact_atoms_over_3.6_angstrom_from_the_semiconductors": 0, "structure_from_the_learned_potential": {"lattice_angstrom": [[-9.0, 4.501, 0.0], [-4.5, -9.002, 0.0], [-0.605, -2.694, 38.749]], "species": ["Se", "Te", "Se", "K", "Cd", "K", "Se", "K", "K", "K", "Se", "Se", "Se", "K", "K", "K", "Cd", "Cd", "Cd", "Te", "Te", "Te", "Te", "Te", "Cd", "Cd", "Cd", "Cd", "Cd", "Cd", "Se", "Se", "Se", "Se", "Se", "Cd", "Cd", "Cd", "Cd", "Cd", "Te", "Te", "Te", "Te", "Te", "Cd", "Cd", "Cd", "Cd", "Cd", "Se", "Se", "Se", "Se", "Se", "Cd", "Cd", "Cd", "Cd", "Cd", "Te", "Te", "Te", "Te", "Te", "Cd", "Cd", "Cd", "Cd", "Cd", "Se", "Se", "Se", "Se", "Se", "Cd", "Cd", "Cd", "Cd", "Cd", "Te", "Te", "Te", "Te", "Te", "Cd", "Cd", "Cd", "Cd", "Cd", "Cd", "Se", "Se", "Se", "Se", "Se", "K", "K", "K", "K", "K", "K", "Te", "Cd", "K", "Te", "K", "Cd", "Cd", "Te", "Te", "K", "K", "K", "K", "Te"], "cartesian_positions_angstrom": [[-10.04, -5.43, -19.636], [-2.967, -3.514, -19.584], [-6.953, -0.167, -18.011], [-4.329, 1.913, -17.288], [-4.463, -5.585, -17.893], [-8.938, -3.231, -17.197], [-6.434, -4.933, -16.325], [-4.745, -2.18, -16.903], [-4.3, -8.608, -16.291], [-8.996, 0.921, -15.546], [-11.38, -1.368, -16.293], [-2.399, -1.119, -14.955], [-6.359, 3.105, -15.097], [-7.572, -6.974, -14.063], [-4.2, -4.354, -14.055], [-10.789, -3.186, -13.485], [-6.587, 1.938, -12.838], [-6.646, -0.845, -12.813], [-2.218, -1.638, -12.503], [-4.384, 2.188, -11.032], [-8.894, 2.311, -11.098], [-4.576, -2.249, -11.117], [-4.647, -6.75, -11.222], [-8.667, -2.299, -10.893], [-11.226, -2.178, -9.902], [-4.533, -0.003, -9.335], [-4.684, -4.485, -9.416], [-8.921, -4.673, -9.284], [-8.867, 0.112, -9.334], [-0.168, 0.019, -9.366], [-11.3, -4.427, -7.933], [-11.274, -0.063, -7.968], [-6.742, -4.515, -7.768], [-6.721, 0.018, -7.79], [-2.301, -0.026, -7.821], [-6.75, 2.25, -6.324], [-11.251, -2.25, -6.324], [-6.75, -6.751, -6.324], [-6.75, -2.25, -6.324], [-2.25, -2.25, -6.324], [-4.5, 2.25, -4.631], [-9.0, -2.25, -4.631], [-4.5, -6.751, -4.631], [-4.5, -2.25, -4.631], [-9.0, 2.25, -4.631], [-9.0, -4.501, -2.94], [-9.0, 0.0, -2.94], [-4.5, -4.501, -2.94], [-4.5, 0.0, -2.94], [0.0, 0.0, -2.94], [-11.251, -4.501, -1.47], [-11.251, 0.0, -1.47], [-6.75, -4.501, -1.47], [-6.75, 0.0, -1.47], [-2.25, 0.0, -1.47], [-6.75, 2.25, 0.0], [-11.251, -2.25, 0.0], [-6.75, -6.751, 0.0], [-6.75, -2.25, 0.0], [-2.25, -2.25, 0.0], [-4.5, 2.25, 1.693], [-9.0, -2.25, 1.693], [-4.5, -6.751, 1.693], [-4.5, -2.25, 1.693], [-9.0, 2.25, 1.693], [-9.0, -4.501, 3.384], [-9.0, 0.0, 3.384], [-4.5, -4.501, 3.384], [-4.5, 0.0, 3.384], [0.0, 0.0, 3.384], [-11.251, -4.501, 4.854], [-11.251, 0.0, 4.854], [-6.75, -4.501, 4.854], [-6.75, 0.0, 4.854], [-2.25, 0.0, 4.854], [-6.75, 2.25, 6.324], [-11.251, -2.25, 6.324], [-6.75, -6.751, 6.324], [-6.75, -2.25, 6.324], [-2.25, -2.25, 6.324], [-4.482, 2.155, 8.15], [-9.017, -2.143, 8.074], [-4.522, -6.64, 8.121], [-4.508, -2.374, 8.062], [-8.985, 2.126, 8.012], [-9.946, -4.447, 9.218], [-0.079, -0.092, 9.582], [-4.82, -0.237, 9.81], [-8.935, 0.058, 9.953], [-4.123, -4.394, 10.024], [-6.75, -6.515, 10.12], [-2.35, 0.04, 11.07], [-11.486, -4.534, 11.228], [-6.797, -0.11, 11.546], [-11.031, 0.073, 11.623], [-6.289, -4.612, 11.8], [-8.98, -2.53, 12.402], [-4.796, 2.233, 12.518], [-9.055, 2.474, 12.774], [-4.205, -2.085, 12.924], [-3.923, -6.752, 13.055], [-6.554, 0.926, 16.01], [-10.599, -4.742, 15.12], [-10.133, 0.113, 15.676], [-7.135, -5.173, 15.231], [-3.187, 0.41, 15.238], [-4.512, -8.242, 16.577], [-9.468, -2.447, 16.293], [-1.893, -1.867, 16.173], [-3.96, -4.889, 16.585], [-8.304, -3.962, 18.488], [-9.108, -0.321, 19.282], [-11.525, -5.163, 18.855], [-5.19, -2.132, 18.297], [-7.646, -7.438, 18.616], [-1.51, -1.466, 19.152]]}, "structure_relaxed_in_r2scan": {"lattice_angstrom": [[-9.0, 4.501, 0.0], [-4.5, -9.002, 0.0], [-0.88, -3.339, 39.247]], "species": ["Se", "Te", "Se", "K", "Cd", "K", "Se", "K", "K", "K", "Se", "Se", "Se", "K", "K", "K", "Cd", "Cd", "Cd", "Te", "Te", "Te", "Te", "Te", "Cd", "Cd", "Cd", "Cd", "Cd", "Cd", "Se", "Se", "Se", "Se", "Se", "Cd", "Cd", "Cd", "Cd", "Cd", "Te", "Te", "Te", "Te", "Te", "Cd", "Cd", "Cd", "Cd", "Cd", "Se", "Se", "Se", "Se", "Se", "Cd", "Cd", "Cd", "Cd", "Cd", "Te", "Te", "Te", "Te", "Te", "Cd", "Cd", "Cd", "Cd", "Cd", "Se", "Se", "Se", "Se", "Se", "Cd", "Cd", "Cd", "Cd", "Cd", "Te", "Te", "Te", "Te", "Te", "Cd", "Cd", "Cd", "Cd", "Cd", "Cd", "Se", "Se", "Se", "Se", "Se", "K", "K", "K", "K", "K", "K", "Te", "Cd", "K", "Te", "K", "Cd", "Cd", "Te", "Te", "K", "K", "K", "K", "Te"], "cartesian_positions_angstrom": [[-9.669, -5.131, -19.951], [-2.888, -3.25, -19.168], [-6.922, 0.098, -18.324], [-4.16, 2.134, -17.592], [-4.106, -5.319, -17.673], [-8.924, -3.128, -17.39], [-6.356, -4.794, -16.291], [-4.953, -1.9, -16.787], [-4.366, -8.678, -16.411], [-9.532, 0.904, -16.316], [-11.36, -1.739, -15.86], [-2.466, -1.095, -14.86], [-6.437, 2.798, -15.304], [-7.642, -6.909, -14.214], [-4.129, -4.383, -14.019], [-10.87, -3.636, -13.404], [-6.674, 1.631, -13.092], [-6.546, -1.015, -12.608], [-2.125, -1.654, -12.464], [-4.472, 2.201, -11.099], [-8.803, 2.292, -11.064], [-4.465, -2.308, -10.973], [-4.762, -6.781, -11.062], [-8.736, -2.305, -10.898], [-11.284, -2.197, -9.913], [-4.516, 0.046, -9.36], [-4.682, -4.528, -9.297], [-8.936, -4.698, -9.32], [-8.859, 0.091, -9.316], [-0.166, -0.045, -9.302], [-11.294, -4.452, -7.878], [-11.248, -0.056, -7.906], [-6.793, -4.514, -7.728], [-6.702, 0.012, -7.769], [-2.319, -0.017, -7.774], [-6.75, 2.25, -6.324], [-11.251, -2.25, -6.324], [-6.75, -6.751, -6.324], [-6.75, -2.25, -6.324], [-2.25, -2.25, -6.324], [-4.5, 2.25, -4.631], [-9.0, -2.25, -4.631], [-4.5, -6.751, -4.631], [-4.5, -2.25, -4.631], [-9.0, 2.25, -4.631], [-9.0, -4.501, -2.94], [-9.0, 0.0, -2.94], [-4.5, -4.501, -2.94], [-4.5, 0.0, -2.94], [0.0, 0.0, -2.94], [-11.251, -4.501, -1.47], [-11.251, 0.0, -1.47], [-6.75, -4.501, -1.47], [-6.75, 0.0, -1.47], [-2.25, 0.0, -1.47], [-6.75, 2.25, 0.0], [-11.251, -2.25, 0.0], [-6.75, -6.751, 0.0], [-6.75, -2.25, 0.0], [-2.25, -2.25, 0.0], [-4.5, 2.25, 1.693], [-9.0, -2.25, 1.693], [-4.5, -6.751, 1.693], [-4.5, -2.25, 1.693], [-9.0, 2.25, 1.693], [-9.0, -4.501, 3.384], [-9.0, 0.0, 3.384], [-4.5, -4.501, 3.384], [-4.5, 0.0, 3.384], [0.0, 0.0, 3.384], [-11.251, -4.501, 4.854], [-11.251, 0.0, 4.854], [-6.75, -4.501, 4.854], [-6.75, 0.0, 4.854], [-2.25, 0.0, 4.854], [-6.75, 2.25, 6.324], [-11.251, -2.25, 6.324], [-6.75, -6.751, 6.324], [-6.75, -2.25, 6.324], [-2.25, -2.25, 6.324], [-4.505, 2.185, 8.087], [-9.01, -2.111, 8.04], [-4.507, -6.648, 8.077], [-4.506, -2.344, 7.996], [-8.984, 2.148, 7.973], [-9.813, -4.408, 9.322], [-0.007, -0.099, 9.612], [-4.806, -0.215, 9.778], [-8.928, 0.117, 9.979], [-4.175, -4.346, 10.001], [-6.754, -6.576, 10.142], [-2.344, 0.001, 11.004], [-11.456, -4.504, 11.258], [-6.76, -0.096, 11.495], [-11.055, 0.169, 11.518], [-6.472, -4.469, 11.506], [-9.114, -2.414, 12.575], [-4.774, 2.254, 12.646], [-9.151, 2.719, 13.204], [-4.171, -2.025, 13.034], [-4.097, -6.611, 13.089], [-6.14, 0.734, 16.218], [-10.694, -4.757, 15.169], [-10.122, 0.143, 15.964], [-7.215, -5.075, 15.448], [-2.586, 0.498, 15.25], [-4.193, -7.342, 16.835], [-9.592, -2.499, 16.557], [-1.614, -1.77, 16.671], [-4.018, -4.154, 15.638], [-8.508, -4.249, 18.65], [-9.057, -0.562, 19.468], [-11.783, -5.53, 18.896], [-5.069, -2.938, 18.674], [-7.442, -7.687, 19.053], [-1.64, -1.807, 19.616]]}}], "notes_on_the_results": {"notes": ["in cell 1 the two interfaces together are rich in the semiconductor's anions, as the search could choose among a face's endings and add atoms; a real contact with fewer to draw on could have another barrier", "in cell 1 none of the contact's atoms is clear of the semiconductor's, so the Fermi level is the reacted layer's, which needn't be a metal", "at electron barriers under 0.14 eV the Fermi level is inside r²SCAN's own conduction band, whose electrons may hold the barrier up", "in its cell the two crystals have mixed, so the interface isn't abrupt: the barrier there is that of the mixed layer found, and not of the contact's own crystal and face, and the interface energy includes the heat of that reaction, as far as this thin cell and short search let it go", "the search could add or remove atoms at the chemical potentials given, as if from a reservoir, and the interface energy includes what that gained; had the two crystals been their only source, with pure elements left over or the alloy's proportions shifted, the same cells would give −1.55 J/m², or less if those elements reacted in turn", "along (001) this ordered alloy is a stack of pure planes, and the search tried only three of each face's four endings, so which parent compound's layer meets the contact, and a surplus of up to a plane, may come from that limit or from only a slight preference"]}, "run_times": ["structure search with the learned potential PET-MAD (116 atoms): 790 s on 16 vCPUs (AMD EPYC).", "r²SCAN relaxation in our DFT code (116 atoms): 623 s on 16 vCPUs (AMD EPYC).", "r²SCAN single point in our DFT code (116 atoms): 487 s on 60 vCPUs (AMD EPYC)."]}